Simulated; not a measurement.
{"formula": "BaZn3(BO3)2F2", "space_group": "P-3", "property": "surface energy and band edges", "of": {"face": "(0 0 0 1)", "termination": "half a plane of Ba, with F at 0.25 Å beneath it as cut"}, "method": {"name": "r²SCAN on a slab, with HSE06 for the band edges that are marked so", "program": "dft", "known_error": "In our tests on ten faces, ionisation energies were on average 0.4 eV off in HSE06 and 0.8 in r²SCAN, and up to 1.1 and 1.7 too low (MgO), and seven faces' affinities 0.3 and 0.4 eV off on average, and up to 0.9 and 1.2; the surface energy is untested."}, "notes": ["The band edges are the crystal's own, and leave out the face's states in the gap.", "The cut leaves half of one plane on each side, and a face that ends in a whole plane can have very different values.", "The cut breaks 14.5 Ba–F (2.83 Å) and 14.5 Ba–O (3.03 Å) bonds per nm², for the two new faces together.", "The slab is bare and stoichiometric. A learned potential (PET-OMat) chose its cut and starting positions, from which r²SCAN relaxed it, with its middle held. A reconstruction may have been missed.", "The remaining notes are on the crystal's structure and ground state.", "The gap in r²SCAN is typically 20 to 30% too narrow, by our tests."], "caution": "Some of these results are doubtful; see the notes after them.", "values": {"surface_energy_J_per_m2": 0.6, "ionisation_energy_eV": 5.12, "electron_affinity_eV": 0.76, "ionisation_energy_hse06_eV": 6.05, "electron_affinity_hse06_eV": 0.36, "gap_at_face_eV": 4.2, "empty_surface_states_below_conduction_bottom_eV": 0.16, "tensile_surface_stress_averaged_over_directions_N_per_m": -0.3, "outer_atoms_move_out_from_slab_middle_A": {"Ba": -0.3}}, "structure": {"cell": {"a": 4.89, "c": 7.695}, "sites": [["Ba", "1a", 0, 0, 0], ["Zn", "1b", 0, 0, 0.5], ["Zn", "2d", "1/3", "2/3", 0.289], ["B", "2d", "1/3", "2/3", 0.6718], ["O", "6g", 0.0721, 0.3683, 0.67], ["F", "2d", "1/3", "2/3", 0.0318]], "relaxed_in": "r²SCAN", "starting_structure": "a calculated one from the Open Quantum Materials Database", "slab": {"atoms": 84, "thickness_A": 23.1, "surface_cell": {"a": 4.89, "b": 8.47, "gamma": 90.0}}}, "ground_state": {"method": "r²SCAN", "program": "dft", "energy_above_hull_meV_per_atom": 12, "magnetic_order": "none"}, "notes_on_the_results": {"notes": ["The lowest of the face's empty states lies only 0.92 eV under the vacuum level, and so may reach well outside the face.", "Another cut of this face gives 0.58 J/m², as the mean of its two sides."]}, "run_times": {"this_property": ["The learned potential PET-OMat, first guess at the structure, which DFT may not use (14 atoms): 9 s on 4 vCPUs (Intel Xeon).", "The learned potential PET-OMat, screening and relaxations of candidate slabs, 3 runs (at most 128 atoms): from 2.5 min (1 face) to 10 min (12 faces) on 16 vCPUs (AMD EPYC), summing to 16 min.", "r²SCAN single point, 16 runs: from 11 s (42 atoms, 6 k-points, cell with vacuum) to 1.9 min (140 atoms, 9 k-points, cell with vacuum) on 16 vCPUs, summing to 8.4 min.", "r²SCAN single point, 5 runs: from 11 s (14 atoms, 100 k-points) to 62 s (28 atoms, 25 k-points, cell with vacuum) on 4 vCPUs (Intel Xeon), summing to 2.6 min.", "r²SCAN relaxation in a fixed cell, 10 runs (cell with vacuum): from 13 s (42 atoms, 16 k-points, 3 steps) to 1.9 min (84 atoms, 8 k-points, 10 steps) on 16 vCPUs, summing to 9.6 min.", "r²SCAN single point with band energies, 5 runs (cell with vacuum): from 38 s (42 atoms, 25 k-points, bands at 14 k-points) to 3.5 min (140 atoms, 9 k-points, bands at 17 k-points) on 16 vCPUs (Intel Xeon), summing to 9.2 min.", "r²SCAN single point with band energies, 2 runs (14 atoms, bands at 1 k-point): 9 s (36 k-points) and 9 s (48 k-points) on 4 vCPUs (Intel Xeon).", "HSE06 single point with band energies (14 atoms, 36 k-points, bands at 1 k-point): 14 s on 16 vCPUs (Intel Xeon).", "HSE06 single point, 5 runs (cell with vacuum): from 43 s (28 atoms, 9 k-points) to 2.8 min (84 atoms, 4 k-points) on 16 vCPUs (Intel Xeon), summing to 9.4 min.", "Together these used 14 vCPU-hours.", "These runs were for 5 cuts of its faces together."]}}